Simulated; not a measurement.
{"material": "amorphous Ta₅₄Hf₂₅Zr₂₁ oxide", "nominal_atomic_percent": {"Hf": 7.65, "O": 69.42, "Ta": 16.51, "Zr": 6.42}, "how_its_cells_were_made": "The learned potential PET-MAD-S 1.6 cooled 6 melts of about 99 atoms (starting temperature 4300 to 4500 K) at 95 to 99 K/ps, with its pressure corrected to DFT's, to 45% of their starting temperature, and then to 300 K in a few ps. VASP, in r²SCAN+rVV10 without spin, then relaxed each glass's atoms and volume at 0 K. Springs kept the hot anions from pairing. So fast a quench leaves more disorder than a real glass has, and the composition may really crystallise or unmix.", "cell": "Number 3 of 6. One cell's values scatter about the glass's.", "atoms_in_the_cell": {"Hf": 8, "O": 68, "Ta": 16, "Zr": 6}, "structure": {"method": "A learned potential's quench, last relaxed in r²SCAN+rVV10 by our DFT code.", "cubic_cell_side_angstrom": 11.029, "positions_angstrom": {"Hf": [[10.87, 10.42, 1.14], [2.57, 4.31, 9.76], [3.43, 6.01, 1.33], [1.18, 6.39, 3.88], [8.2, 3.56, 8.29], [10.25, 4.05, 5.73], [0.15, 6.15, 7.92], [3.01, 7.77, 9.12]], "O": [[3.15, 4.01, 0.61], [9.7, 6.52, 9.53], [2.6, 2.53, 7.24], [2.66, 5.34, 4.81], [3.34, 8.28, 7.23], [9.09, 4.12, 1.47], [9.23, 2.95, 4.16], [6.51, 2.46, 8.03], [10.54, 6.55, 1.04], [6.89, 7.97, 7.2], [1.0, 2.97, 5.52], [10.52, 0.74, 5.73], [8.66, 0.3, 3.68], [4.6, 2.29, 5.91], [6.82, 2.75, 0.04], [4.3, 3.81, 8.94], [10.73, 7.81, 4.24], [2.41, 9.61, 9.67], [6.91, 4.27, 2.77], [1.52, 10.45, 7.38], [2.7, 6.34, 10.59], [10.38, 9.09, 10.59], [9.63, 1.0, 0.5], [9.88, 4.59, 7.62], [1.74, 9.76, 1.17], [0.36, 5.78, 5.96], [3.29, 9.69, 3.83], [4.27, 10.34, 0.68], [5.34, 5.36, 0.84], [0.69, 0.22, 10.31], [4.49, 10.26, 6.17], [1.9, 5.09, 2.38], [0.59, 4.89, 9.51], [2.36, 7.49, 2.49], [4.9, 8.0, 9.59], [9.43, 9.26, 1.95], [2.18, 7.79, 5.22], [8.57, 6.58, 3.12], [4.5, 7.89, 1.3], [2.48, 5.97, 7.96], [4.98, 7.4, 5.41], [8.08, 8.71, 4.65], [3.1, 3.0, 3.58], [6.67, 10.79, 10.13], [0.85, 7.94, 8.59], [9.93, 10.07, 8.01], [7.66, 8.2, 9.91], [2.41, 1.47, 1.22], [8.84, 2.59, 6.65], [8.61, 1.39, 9.14], [1.91, 2.37, 9.81], [8.05, 5.85, 0.23], [10.99, 1.67, 8.09], [7.3, 5.37, 8.41], [0.18, 10.93, 3.02], [7.25, 0.25, 1.55], [9.44, 7.27, 7.0], [10.67, 5.01, 3.73], [7.32, 10.72, 6.53], [8.6, 5.3, 5.26], [7.15, 8.55, 1.4], [9.3, 3.59, 9.99], [4.27, 4.74, 6.38], [0.4, 2.43, 2.89], [6.05, 9.83, 3.73], [4.16, 0.93, 9.03], [0.4, 3.62, 0.55], [2.14, 0.42, 5.26]], "Ta": [[3.54, 6.55, 6.16], [4.68, 2.33, 7.89], [7.64, 9.91, 2.81], [9.17, 7.22, 4.92], [6.92, 4.48, 0.92], [8.79, 4.67, 3.27], [1.22, 1.28, 6.7], [1.92, 3.11, 2.04], [7.7, 1.07, 10.89], [10.27, 1.22, 3.9], [10.2, 5.07, 11.0], [3.15, 3.43, 5.43], [8.01, 7.09, 8.36], [3.26, 9.17, 2.06], [2.82, 9.68, 5.74], [0.4, 9.7, 9.02]], "Zr": [[8.95, 7.8, 0.5], [10.9, 2.16, 10.09], [8.86, 0.61, 7.22], [6.21, 9.24, 5.73], [5.81, 9.05, 10.93], [2.87, 0.45, 10.55]]}}, "density": {"method": "The volume that VASP's r²SCAN+rVV10 gave after the learned potential's quench.", "known_error": "It was 4% from the measured density (root mean square) in 45 oxide glasses and dense films.", "g_per_cm3": 7.37}, "thermal_conductivity": {"method": "Calculated by the harmonic theory of Allen and Feldman, in r²SCAN+rVV10 without spin, by our plane-wave PAW DFT code. That relaxed the cell's atoms again at its volume, to 0.003 eV/Å, and found its force constants by perturbation theory, at 500 eV and Γ. They were interpolated to 4×4×4 wavevectors, with the long-ranged forces of the Born charges. A mode's diffusivity sums its couplings to the others by the heat flux, and we gave that sum's delta function a Gaussian's standard deviation of 1.2 meV, which is four spacings of the lower half of the modes. The modes have Bose–Einstein statistics, and the structure is frozen at every temperature. Anharmonicity, the long free paths of sound waves, any electrons' heat and a film's interfaces are left out.", "known_error": "It usually reads low, and it failed its check on films. For about 55 bulk oxide glasses at room temperature, it gave a median 0.8 of the measured value, and 0.65 to 1.1 for eight in ten. About a quarter of those were measured as diffusivities, which we multiplied by our own heat capacities. For 19 oxide and nitride films the median was 0.8 too, but that range was 0.5 to 1.6, and it predicted the changes between one laboratory's films no better than assuming none. In–Zn and In–Ga–Zn oxides read 0.45 to 0.75, and no oxide of Hf or Zr could be checked. Other temperatures are nearly unchecked, and the cold values can be much lower still, as Si₃N₄'s was at 100 K.", "at_300_k_w_per_m_k": 0.687, "along_x_y_and_z_at_300_k_w_per_m_k": [0.632, 0.704, 0.724], "by_temperature_w_per_m_k": {"100 K": 0.348, "150 K": 0.474, "200 K": 0.567, "250 K": 0.636, "300 K": 0.687, "400 K": 0.753, "500 K": 0.79, "600 K": 0.813}}, "dielectric_response": {"method": "Perturbation theory in r²SCAN+rVV10 by our DFT code, on a shifted 2×2×2 mesh, with the ions' part from the harmonic modes at Γ. One soft mode can dominate that part in a cell.", "known_error": "These weren't themselves checked against measurements. In 356 oxide cells both constants were a median 2% above those of a method in VASP, whose static constant erred by about 25% against measured oxides. That one was 1.6 to 1.8 times too high for five of nine films with much La or Zr, and only 0.4 to 0.6 of the four highest measured constants, those of Nb₂O₅, SrTa₂O₆, LaLuO₃ and a bismuth borate.", "electronic_dielectric_constant": 4.19, "static_dielectric_constant": 17.0, "mean_born_charges_e": {"Hf": 4.97, "O": -2.42, "Ta": 5.75, "Zr": 5.48}}, "run_times": ["r²SCAN+rVV10 relaxation, perturbation theory with a field and Allen–Feldman sums in our DFT code (98 atoms): 658 s on 16 vCPUs (AMD EPYC)."]}